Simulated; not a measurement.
{"material": "amorphous Sb₁₀Se₉₀", "family": "selector and phase-change alloys", "design": {"base": "Se", "second": "Sb", "second_percent": 10, "third": null, "third_percent": 0, "fourth": null, "fourth_percent": 0}, "nominal_atomic_percent": {"Sb": 10.0, "Se": 90.0}, "method": "One cell of this glass, which learned potentials quenched from the melt and DFT then relaxed. One cell's values scatter about the glass's. The melts were cooled under a load, which was chosen to bring six trial glasses near their measured densities. So fast a quench leaves more disorder than a real glass has, and the composition may really crystallise or unmix. VASP then calculated the cells in r²SCAN+rVV10 at one k-point, without spin. A cell counts as relaxed if no force is over 0.15 eV/Å. A learned potential proposes how the ions follow a strain or a field, and directions in which it slides are pinned. That can leave one cell's modulus a fifth too high. The moduli are Voigt's averages, an upper bound. Neighbours are counted within 0.4 Å of the sum of their covalent radii but not across four-membered rings, and their means are over the atoms. The mean bond length averages each kind of bond's median. The formation energy is from the elements' crystals and molecules, whose runs had their own cutoff and k-meshes, with no correction. The electrons' responses are plain r²SCAN's. The spectrum is of independent electrons on a finer mesh, with the empty bands raised by HSE06's shift. Tauc's line is fitted where α is 100,000 to 400,000 per cm. The index is at 1550 nm, from that spectrum alone. The index leaves out the defects' absorption, below the Tauc gap or under 0.25 eV in r²SCAN. A nearly gapless cell's index can be a fifth from the others'.", "check_against_measurements": {"summary": "Against measurements on chalcogenide films and glasses, this method's mean error, and its root-mean-square error in a change, were: density 3% low and 4% (32 cases, and 1 with no value); Young's modulus 14% low and 20% (32 cases); index 7% high and 11% (18 cases); dielectric constant κ 4% high and 24% (8 cases, and 2 with no value); Tauc gap 22% low and 29% (27 cases). Over amorphous materials of all sorts, they were 1% high and 2% for 50 bond lengths, and 1% high and 13% for 53 coordination numbers. Between like materials the Tauc gap did no better than predicting no change. There were too few cases to judge dielectric constant κ. No formation energy or thermal conductivity was compared.", "properties": {"density": {"bar": "met", "least_change_taken_as_resolved": "10%"}, "Young's modulus": {"bar": "missed, with an error in a change of 20%, against a bar of 13% and 44% for predicting no change", "least_change_taken_as_resolved": "22%"}, "refractive index": {"bar": "missed, with an error in a change of 11%, against a bar of 3.5% and 22% for predicting no change", "least_change_taken_as_resolved": "13%"}, "mean bond length": {"bar": "missed, with an error in a change of 2.7% among films, against a bar of 2% and 22% for predicting no change", "least_change_taken_as_resolved": "4%"}, "mean coordination number": {"bar": "missed, with an error in a change of 13% (15% among films), against a bar of 10% and 69% for predicting no change", "least_change_taken_as_resolved": "17%"}}, "failed": {"Tauc gap, between like materials": "an error in a change of 29%, against a bar of 9% and 24% for predicting no change"}}, "atoms_in_the_cell": {"Sb": 10, "Se": 90}, "density_g_per_cm3": 4.451, "youngs_modulus_gpa": 13.4, "mean_bond_length_angstrom": 2.46, "formation_energy_ev_per_atom": 0.051, "bulk_modulus_gpa": 11.565, "shear_modulus_gpa": 5.127, "failures": [], "structure_from_the_learned_potential": {"cubic_cell_side_angstrom": 14.46, "positions_angstrom": {"Sb": [[7.632, 9.139, 6.737], [8.19, 8.188, 10.521], [13.009, 12.48, 13.078], [7.354, 10.338, 3.351], [10.367, 2.11, 0.925], [10.406, 5.381, 11.909], [11.472, 9.692, 8.544], [5.34, 4.402, 8.11], [6.007, 5.862, 13.327], [4.279, 0.758, 9.112]], "Se": [[3.619, 13.632, 11.753], [9.861, 3.382, 5.683], [5.641, 10.643, 7.504], [7.277, 14.307, 8.161], [4.228, 8.469, 1.96], [5.125, 12.157, 10.586], [4.821, 2.165, 6.73], [7.494, 5.523, 11.257], [5.59, 12.505, 6.045], [7.03, 1.302, 6.307], [6.549, 7.501, 8.377], [2.924, 5.063, 7.195], [10.705, 0.334, 8.172], [5.417, 2.416, 10.593], [10.36, 7.014, 9.662], [9.625, 5.217, 1.173], [10.73, 8.917, 6.084], [7.045, 3.92, 4.412], [11.874, 11.329, 2.602], [3.877, 6.54, 10.672], [4.702, 13.815, 0.59], [13.069, 8.956, 12.769], [2.262, 9.068, 3.033], [0.867, 11.701, 12.143], [0.413, 2.641, 3.244], [1.979, 1.955, 8.499], [6.549, 8.21, 4.496], [13.81, 0.564, 5.939], [0.774, 12.478, 1.538], [10.046, 12.696, 3.177], [9.114, 10.546, 9.013], [0.377, 13.064, 5.112], [1.524, 0.041, 0.648], [12.927, 5.676, 12.744], [6.888, 5.409, 6.226], [11.658, 10.464, 11.68], [7.86, 2.07, 1.816], [12.135, 14.092, 11.149], [9.395, 9.034, 2.2], [6.723, 11.493, 12.153], [3.157, 7.023, 5.976], [4.761, 4.36, 3.806], [13.391, 3.349, 13.059], [4.269, 2.466, 2.594], [0.846, 9.361, 1.172], [10.31, 14.076, 14.433], [0.753, 7.185, 0.342], [3.906, 8.899, 10.761], [0.758, 2.73, 10.382], [7.456, 0.04, 2.886], [0.532, 4.998, 9.899], [0.836, 2.282, 5.588], [13.887, 7.073, 6.667], [9.892, 9.718, 14.454], [13.242, 13.302, 2.548], [9.354, 3.152, 13.281], [2.038, 12.514, 6.697], [8.735, 12.536, 11.471], [11.093, 3.221, 10.484], [10.309, 6.153, 3.28], [6.903, 13.15, 1.031], [14.251, 12.082, 8.833], [8.973, 0.137, 12.527], [8.78, 1.261, 9.277], [0.647, 9.37, 11.662], [3.937, 9.069, 13.098], [0.248, 0.24, 13.133], [0.586, 3.738, 0.217], [2.519, 2.628, 13.693], [2.694, 8.804, 7.397], [13.964, 14.251, 9.706], [1.767, 6.019, 11.591], [13.267, 6.38, 1.386], [14.166, 6.277, 3.566], [10.114, 0.325, 5.943], [4.213, 3.591, 0.46], [1.44, 4.723, 3.27], [9.952, 4.938, 7.505], [5.348, 10.539, 1.722], [12.918, 8.69, 5.252], [6.232, 8.434, 13.452], [0.513, 8.262, 8.323], [9.182, 7.831, 13.253], [11.445, 4.334, 4.245], [12.466, 11.876, 7.344], [3.631, 12.251, 4.862], [11.937, 4.185, 8.52], [7.261, 5.378, 1.189], [9.638, 12.444, 5.481], [4.997, 0.61, 12.959]]}}, "structure_relaxed_by_dft": {"cubic_cell_side_angstrom": 14.59, "positions_angstrom": {"Sb": [[7.806, 9.582, 6.689], [8.511, 8.47, 10.444], [13.159, 12.531, 13.036], [7.254, 10.465, 3.279], [10.367, 2.186, 0.933], [10.453, 5.479, 12.017], [11.71, 9.949, 8.436], [5.166, 4.381, 8.35], [6.263, 6.123, 13.437], [4.15, 0.837, 9.074]], "Se": [[3.545, 13.879, 11.89], [9.833, 3.428, 5.851], [5.87, 11.239, 7.376], [7.217, 14.484, 8.2], [4.66, 8.074, 1.802], [5.232, 12.603, 10.635], [4.755, 2.236, 6.75], [7.759, 5.578, 11.376], [5.454, 12.468, 5.426], [6.936, 1.267, 6.325], [6.919, 7.854, 8.382], [2.709, 5.06, 7.431], [10.651, 0.228, 8.269], [5.348, 2.603, 10.449], [10.683, 7.129, 9.875], [9.695, 5.297, 1.262], [10.915, 9.118, 6.026], [6.881, 4.214, 4.53], [11.936, 11.258, 2.821], [4.461, 6.879, 10.424], [4.664, 13.958, 0.707], [13.172, 8.993, 12.793], [2.629, 8.089, 2.955], [0.955, 11.699, 12.302], [0.282, 2.66, 3.398], [1.904, 2.213, 8.59], [6.564, 8.412, 4.673], [14.06, 0.52, 6.086], [0.689, 12.348, 1.512], [10.071, 12.665, 3.225], [9.317, 10.714, 9.119], [0.535, 13.402, 4.931], [1.36, 14.471, 0.822], [13.048, 5.605, 12.564], [6.823, 5.517, 6.435], [11.861, 10.59, 11.675], [7.854, 2.146, 1.83], [12.207, 14.214, 11.19], [9.156, 8.819, 2.325], [6.724, 11.793, 12.24], [3.209, 7.054, 6.356], [4.606, 4.673, 3.893], [13.338, 3.303, 13.103], [4.282, 2.835, 2.517], [1.193, 9.055, 1.35], [10.338, 14.296, 14.565], [0.461, 7.176, 0.192], [4.033, 9.251, 10.758], [1.028, 2.867, 10.714], [7.523, 0.095, 2.866], [1.117, 5.184, 10.783], [0.782, 2.433, 5.757], [13.939, 7.036, 6.764], [10.292, 9.398, 0.343], [13.221, 13.21, 2.358], [9.355, 3.306, 13.428], [1.994, 12.154, 6.387], [8.775, 12.78, 11.6], [11.003, 3.281, 10.607], [10.381, 6.102, 3.413], [6.9, 13.264, 1.073], [14.426, 12.319, 8.886], [9.051, 0.261, 12.626], [8.774, 1.32, 9.262], [0.68, 9.364, 11.763], [4.249, 9.266, 13.062], [0.632, 0.053, 13.165], [0.131, 3.669, 0.38], [2.179, 2.686, 14.145], [2.466, 8.874, 7.661], [14.085, 14.444, 9.817], [3.106, 5.74, 11.948], [13.172, 6.598, 1.543], [14.27, 6.338, 3.619], [10.136, 0.36, 5.973], [4.006, 3.896, 0.394], [1.347, 4.717, 3.191], [10.128, 5.007, 7.61], [5.228, 10.357, 1.672], [13.168, 8.784, 5.388], [6.567, 8.695, 13.388], [0.391, 8.145, 8.551], [9.432, 7.909, 13.378], [11.405, 4.18, 4.286], [12.637, 12.151, 7.353], [3.467, 11.439, 4.687], [12.028, 4.155, 8.702], [7.306, 5.461, 1.193], [9.613, 12.622, 5.53], [4.779, 0.672, 13.312]]}}, "run_times": ["melt and quench on a learned NEP in LAMMPS, and an anneal on PET-MAD-S 1.6, 6 runs (100 atoms): 789 to 1,122 s each on 4 vCPUs (AMD EPYC).", "r²SCAN+rVV10 relaxation in VASP, 6 runs (100 atoms): 869 to 1,923 s each on 16 vCPUs (AMD EPYC, Intel Xeon).", "r²SCAN response to a field in VASP, 4 runs (100 atoms): 2,052 to 3,532 s each on 16 vCPUs (AMD EPYC).", "r²SCAN+rVV10 force constants in VASP, 4 runs (100 atoms): 689 to 1,038 s each on 16 vCPUs (AMD EPYC).", "r²SCAN+rVV10 elastic constants in VASP, 6 runs (100 atoms): 651 to 1,787 s each on 16 vCPUs (AMD EPYC, Intel Xeon).", "HSE06 levels in VASP, 4 runs (100 atoms): 193 to 284 s each on 16 vCPUs (AMD EPYC).", "r²SCAN optical spectrum in VASP, 4 runs (100 atoms): 451 to 544 s each on 16 vCPUs (AMD EPYC, Intel Xeon)."]}